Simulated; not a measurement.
{"formula": "Li3TeS3Br", "space_group": "R3m", "property": "spin–orbit splittings at the band edges", "method": {"name": "r²SCAN with spin–orbit coupling", "program": "dft", "known_error": "In our tests on 11 semiconductors with no atom heavier than tellurium, r²SCAN's split-off energies were typically 5% under the measured ones (in Carrier and Wei, arXiv:cond-mat/0403409), while its gaps are usually too narrow, and its spin splittings have had only one test against measurement (Sakano et al., arXiv:1205.3005)."}, "notes": ["The bands, and so the gap, were made self-consistent with spin–orbit coupling, with no atom moved.", "Coordinates of k are in the reciprocal axes of the conventional cell.", "The remaining notes are on the crystal's structure and ground state.", "The gap in r²SCAN is typically 20 to 30% too narrow, by our tests."], "values": {"r²SCAN_gap_without_the_coupling_eV": 2.5, "r²SCAN_gap_with_the_coupling_eV": 2.45, "valence_top_at": "near k = (0, 0.12, 0.75)", "conduction_bottom_at": "near k = (0, 0.02, 0.78)", "valence_spin_splitting_meV": 27, "conduction_spin_splitting_meV": 12}, "structure": {"cell": {"a": 7.748, "c": 11.001}, "sites": [["Li", "9b", 0.1525, 0.8475, 0], ["Te", "3a", 0, 0, 0.6737], ["S", "9b", 0.1575, 0.8425, 0.772], ["Br", "3a", 0, 0, 0.3374]], "relaxed_in": "r²SCAN", "starting_structure": "a calculated one, made by putting other elements into a structure from the Materials Project or the Crystallography Open Database and relaxing it with the learned potential PET-OMat"}, "ground_state": {"method": "r²SCAN", "program": "dft", "energy_above_hull_meV_per_atom": 31, "magnetic_order": "none"}, "notes_on_the_results": {"notes": ["Without the coupling, neither edge is a threefold level that lies clear of the other bands, so no split-off energy is given.", "Spins at the valence edge: the band's two branches lie 27 meV apart. The edge is a valley away from the k-points at which time reversal makes them meet, so it has no linear coefficient. Of such points the band comes nearest to the edge at the zone-boundary point k = (0, 0.5, 1), 268 meV lower, near which its branches part by 2αk, with α of 0.11 eV Å roughly across [0 1 −3] and next to nothing along it.", "Spins at the conduction edge: the band's two branches lie 12 meV apart. The edge is a valley away from the k-points at which time reversal makes them meet, so it has no linear coefficient. Of such points the band comes nearest to the edge at Γ, 131 meV higher, near which its branches part by 2αk, with α of 0.22 eV Å across [0 0 1] and next to nothing along it."]}, "run_times": {"this_property": ["r²SCAN+SOC single point with band energies (8 atoms, 50 k-points, with a search for the band edges over many further k-points): 13 s on 16 vCPUs (Intel Xeon)."]}}